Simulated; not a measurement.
{"formula": "Ba2Ni2ClF7", "space_group": "P2_1/m", "property": "lattice thermal conductivity", "of": {"temperature_K": 600}, "method": {"name": "the phonons' Boltzmann equation with three-phonon, four-phonon and isotope scattering but none by spins, and wave-like tunnelling between branches, on forces from r²SCAN+U", "program": "The DFT code, phono3py 4.13 and FourPhonon 1.3, with our own scripts for the force constants", "known_error": "In our tests near 300 K, some in PBEsol, crystals that were too anharmonic for this method or had imaginary modes came out at 0.3 to 4 times the measured value."}, "notes": ["The forces are those of the ferrimagnetic state that was calculated, at 0 K. Heat that the spins carry is left out, and so is their scattering of phonons. That scattering would lower the lattice's part, above all where the spins are disordered. In our test at 300 K, MnF₂, MnO and MnTe, and NiO and Fe₂O₃ with a U, came out at 0.7 to 1.4 times their measured conductivities, but Cr₂O₃ at 3.4 times.", "An element's sites are numbered in the order in which the structure lists them.", "Wavevectors q are in the reciprocal axes of the conventional cell.", "The remaining notes are on the crystal's structure and ground state.", "In our tests on five chlorides and bromides, the gap in r²SCAN with a U was up to 1.5 eV too narrow. We have tested no fluoride, whose gap may be several eV too narrow.", "r²SCAN+U can choose the wrong magnetic order, or give one to a crystal that really has none."], "caution": "Some of these results are doubtful; see the notes after them.", "values": {"conductivity_W_per_m_K": null}, "structure": {"cell": {"a": 7.619, "b": 5.788, "c": 8.814, "beta": 106.7}, "sites": [["Ba", "2e", 0.169, 0.25, 0.4113], ["Ba", "2e", 0.2065, 0.25, 0.9284], ["Ni", "2e", 0.6737, 0.25, 0.2665], ["Ni", "2e", 0.685, 0.25, 0.826], ["Cl", "2e", 0.6213, 0.25, 0.5321], ["F", "2e", 0.7464, 0.25, 0.0644], ["F", "4f", 0.127, 0.5094, 0.1579], ["F", "4f", 0.1398, 0.5037, 0.6558], ["F", "4f", 0.4938, 0.4978, 0.1738]], "relaxed_in": "r²SCAN+U (U = 2.4 eV on Ni)", "starting_structure": "a measured one from the Crystallography Open Database"}, "ground_state": {"method": "r²SCAN+U", "program": "dft", "energy_above_hull_meV_per_atom": 0, "magnetic_order": "ferrimagnetic"}, "notes_on_the_results": {"notes": ["The conductivity isn't settled, since in displacements as large as thermal motion's at 600 K the cubic forces are 31.2% of the harmonic ones, and we trust force constants of the lattice at rest only up to 30%. The fitted force constants give no imaginary phonon.", "Its phonons' widths are on average 11.2% of their frequencies, where we trust this perturbation theory only up to 8%. The solution itself came to 1.02 W/(m K), as a mean over directions. That and the figures below may be far off, and count as no values. In our tests, crystals that were too anharmonic mostly came out at 0.4 to 0.9 times their measured conductivities, but CuI at 4 times. The force constants were fitted to the forces in 70 randomly displaced supercells, with Born charges found by perturbation theory with PBEsol+U, on the crystal as relaxed in that, with a U of 6.2 eV on Ni.", "By direction, the solution came to 0.83 W/(m K) along a, 1.31 along b and 0.91 along c.", "The heat capacity is 2.59 MJ/(m³ K). In displacements as large as classical thermal motion's, the cubic forces are 31% of the harmonic ones. The strongest bonds set that figure, which says little of a loosely held atom. Over all the modes, most of which carry little heat, the phonons' widths are on average 11.2% of their frequencies. Four-phonon collisions make 24% of the scattering of those that carry the heat.", "Half of the heat is carried by phonons below 43 cm⁻¹, and nine tenths below 203, in a spectrum that reaches 522. Half is carried by free paths of over 6.9 nm, in modes that hold 0.51% of the heat capacity. Half is carried by phonons that are faster than 2.3 km/s, and half by those that live longer than 2.6 ps. These medians follow whichever modes still carry the heat, so more scattering can raise them.", "By frequency, in steps of 50 cm⁻¹ from zero, the shares of the heat are 59, 23, 5, 3, 2, 2 and 1%, with 5% above 350. By branch, counted from the lowest at each wavevector, the first 6 carry 26, 26, 17, 1, 1 and 1%, and the other 66 together 26%.", "These are the 8 modes with the largest shares of the heat on this mesh of 245 wavevectors, each with its number of equivalent wavevectors, its frequency, speed and lifetime, and their joint share: branch 2 at q = (0, 1/7, 0), ×2, 24 cm⁻¹, 2.8 km/s, 16 ps, 4.4%; branch 3 at q = (0, 1/7, 0), ×2, 41 cm⁻¹, 4.7 km/s, 5.1 ps, 4.0%; branch 1 at q = (1/7, 0, 0), ×2, 13 cm⁻¹, 2.0 km/s, 36 ps, 3.6%; branch 1 at q = (0, 0, 1/5), ×2, 17 cm⁻¹, 2.6 km/s, 17 ps, 3.4%; branch 2 at q = (0, 0, 1/5), ×2, 22 cm⁻¹, 2.8 km/s, 14 ps, 3.3%; branch 2 at q = (1/7, 1/7, 0), ×4, 27 cm⁻¹, 2.6 km/s, 8.8 ps, 3.3%; branch 3 at q = (0, 1/7, 1/5), ×4, 55 cm⁻¹, 4.4 km/s, 2.6 ps, 2.8%; branch 3 at q = (1/7, 0, 0), ×2, 29 cm⁻¹, 4.4 km/s, 5.5 ps, 2.6%. The modes nearest Γ also stand for the longer waves that the mesh misses, so their shares, and those of the lowest frequencies, depend on the mesh. The four-phonon rates are sampled at random, so the lifetime and share of a mode that is scattered mostly that way can be far off.", "It would be 21% higher without four-phonon scattering, the same with one isotope of each element, and the same by relaxation times, which treat every collision as resisting the flow. Tunnelling between modes gives 47% of it, or 0.48 W/(m K), which is left out of the shares of the heat above. Our own correction for the longest sound waves, which phono3py's mesh samples poorly, gives 10% of the conductivity. In grains of 100 nm, whose walls scatter every phonon, it is 0.95 W/(m K), or 93% as much. That includes 0.48 W/(m K) of tunnelling, which was calculated again with the walls' scattering added to the modes' widths. Of the heat in those grains, tunnelling aside, half is carried below 48 cm⁻¹ and nine tenths below 233, and the lowest three branches carry 66%. With tunnelling, the conductivity within such a grain is 0.76 W/(m K) along a, 1.23 along b and 0.86 along c. Tunnelling isn't calculated again for the mean values without four-phonon scattering and with one isotope of each element, but is held at 0.48 W/(m K).", "By the fitted force constants, the lowest optical mode at Γ is 52 cm⁻¹, with 84% of its kinetic energy on F (70% on F4) and 12% on Ni; and the lowest mode of the waves that double the cell, at q = (0, 0, 1/2), is 39 cm⁻¹, moving the atoms mostly along a, with 60% of its kinetic energy on Ba (53% on Ba2), 22% on F and 18% on Ni. Under 40 cm⁻¹ the fit can be off by tens of cm⁻¹, and can hide a weak instability. A mode can be low because its atoms are heavy, so these shares needn't show which atom is held most loosely.", "At 600 K its phonons are strongly damped. Heat then also shifts their frequencies, which is left out, and can change the value by a third or more.", "A separate calculation of its harmonic spectrum, by frozen waves, found no imaginary mode at its own wavevectors.", "The remaining notes are on the crystal's structure and ground state.", "Its opposed Ni moments are equal, as in an antiferromagnet, and it counts as ferrimagnetic only because no symmetry relates their sites."]}, "run_times": {"this_property": ["Drawing of randomly displaced supercells: 2 s on 4 vCPUs (AMD EPYC).", "r²SCAN+U single point, 74 runs (spin-polarised): from 20 s (72 atoms, 4 k-points) to 85 s (120 atoms, 6 k-points) on 16 vCPUs (AMD EPYC), summing to 54 min.", "PBEsol+U single point (24 atoms, 24 k-points, spin-polarised): 23 s on 4 vCPUs (AMD EPYC).", "PBEsol+U single point (24 atoms, 120 k-points, spin-polarised): 23 s on 16 vCPUs (AMD EPYC).", "PBEsol+U relaxation (24 atoms, 24 k-points, spin-polarised, 5 steps): 17 s on 16 vCPUs (AMD EPYC).", "PBEsol+U single point with band energies, 2 runs (24 atoms, 120 k-points, spin-polarised): 39 s (bands at 40 k-points) and 46 s (bands at 85 k-points) on 16 vCPUs (AMD EPYC).", "PBEsol+U DFPT permittivity and Born charges with their ground state (24 atoms, 24 k-points, further k-points of its own for the field's response, spin-polarised): 73 s on 16 vCPUs (AMD EPYC).", "phono3py and FourPhonon, phonon Boltzmann transport with three-phonon scattering and randomly sampled four-phonon processes, after a fit of force constants to given forces (24 atoms, 245 three-phonon q-points): 10 min on 16 vCPUs (AMD EPYC).", "Together these used 18 vCPU-hours."]}}